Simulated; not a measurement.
{"formula": "Mn7SiO12", "space_group": "I4_1/acd", "property": "the elastic constants, and the bulk, shear and Young's moduli", "method": {"name": "small strains, starting from the crystal as relaxed in MS2", "program": "VASP 6.6.1", "run_in": "MS2", "as_run": ["VASP strained the relaxed crystal, in MS2."], "in_general": "The cell is strained slightly along each independent direction, its atoms are relaxed, and the elastic constants are read from the stresses, in the ground state's own method and magnetic order. The moduli are Hill's means for a dense polycrystal at 0 K. They say how a perfect crystal gives at first, and nothing of when it yields or breaks. Our DFT code, VASP or ABINIT gives the forces and stresses, and our own scripts fit the constants to them. Outside our DFT code they also relax the atoms, and they correct VASP's stress for its cutoff."}, "notes": ["VASP strained the relaxed crystal, in MS2."], "values": {"bulk_modulus_in_GPa": null, "shear_modulus_in_GPa": null, "Young's_modulus_in_GPa": null}, "structure": {"origin_choice": 2, "cell": {"a": 9.424, "c": 18.604}, "sites": [["Mn", "8b", 0, 0.25, 0.125], ["Mn", "16c", 0, 0, 0], ["Mn", "16e", 0.0346, 0, 0.25], ["Mn", "16f", 0.2314, 0.4814, 0.125], ["Si", "8a", 0, 0.25, 0.375], ["O", "32g", 0.0727, 0.1304, 0.9256], ["O", "32g", 0.1011, 0.0993, 0.6948], ["O", "32g", 0.1477, 0.0706, 0.0563]], "relaxed_in": "MS2", "starting_structure": "a measured one from the Crystallography Open Database"}, "notes_on_the_results": {"notes": ["Stiffness: no result. A strained cell's calculation didn't finish."]}, "run_times": {"this_calculation": ["The learned potential PET-OMat, finite-difference Hessian to precondition DFT's relaxation (80 atoms): 38 s on 4 vCPUs (AMD EPYC).", "VASP, MS2 relaxation in a fixed cell for the elastic constants, unfinished (80 atoms, 5×5×5 k-mesh, spin-polarised): 5.0 h on 32 vCPUs (AMD EPYC).", "Together these used 160 vCPU-hours."]}}